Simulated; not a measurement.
{"formula": "MgHfPd4Zn2", "space_group": "P4/mmm", "property": "relaxed structure and formation energy", "method": {"name": "r²SCAN", "program": "dft", "known_error": "On alloys and other crystals with few anions or none in our tests, it missed measured formation enthalpies by 0.05 eV per atom and volumes by 1.5% on average. Its competing phases and elements may have used any of our builds. Put on one zero, their energies agreed within 0.13 meV per atom in nine of ten, but about one magnetic run in fifty ended in another state."}, "notes": ["A learned potential took the relaxation's first steps, and DFT finished it. No distortion of lower symmetry was looked for, except any that an order of spins or orbitals brings, so the crystal may be unstable against one.", "The values with spin–orbit coupling rest on a further run, with no atom moved. All the others leave it out.", "The hull is built from a list of measured and predicted phases of these elements, in the same method. Most of those were relaxed by a learned potential and then loosely by DFT, which in a few left the potential's cell as it was.", "In our tests the cohesive energies of 22 transition metals missed by 0.4 eV per atom on average, and a compound carries its elements' errors in proportion.", "The states at the Fermi level are averaged over about 0.1 eV.", "A label such as Zn1 counts that element's sites, in the structure's order.", "Our list of phases has no other structure of this formula, so none was compared."], "values": {"formation_energy_eV_per_atom": -0.671, "energy_above_hull_meV_per_atom": 14, "cohesive_energy_eV_per_atom": 4.1, "band_gap_eV": 0.0, "states_at_fermi_level_per_eV_per_atom": 0.43, "unenhanced_sommerfeld_coefficient_mJ_per_K2_per_mol_of_atoms": 1.01, "density_g_per_cm3": 10.24, "volume_Å3_per_atom": 15.39, "magnetic_order": "none", "formation_energy_with_spin_orbit_eV_per_atom": -0.67, "band_gap_with_spin_orbit_eV": 0.0, "states_at_fermi_level_with_spin_orbit_per_eV_per_atom": 0.43, "dimensions_of_bonding": 3, "is_polar": false, "nearest_neighbours_Å": {"Mg–Pd": 2.7, "Pd–Zn": 2.7, "Hf–Pd": 2.73}, "neighbours": {"Mg": "8 Pd at 2.70 Å and 2 Zn at 2.98 Å", "Hf": "8 Pd at 2.73 Å and 6 Zn (2 at 2.98 and 4 at 3.22 Å)", "Pd": "2 Mg at 2.70 Å, 4 Zn (2 at 2.70 and 2 at 2.73 Å), 2 Hf at 2.73 Å and 2 Pd at 2.91 and 3.04 Å", "Zn1": "8 Pd at 2.73 Å, 2 Mg at 2.98 Å and 4 Hf at 3.22 Å", "Zn2": "8 Pd at 2.70 Å and 2 Hf at 2.98 Å"}, "lowest_mixture_of_other_formulas": [{"formula": "HfPd2Zn", "space_group": "Pmmn", "share_of_atoms": 0.5, "formation_energy_eV_per_atom": -0.699, "structure_is_from": "OQMD"}, {"formula": "MgPd2Zn", "space_group": "P4/mmm", "share_of_atoms": 0.5, "formation_energy_eV_per_atom": -0.67, "structure_is_from": "OQMD"}], "energy_above_that_mixture_meV_per_atom": 14}, "structure": {"cell": {"a": 4.549, "c": 5.95}, "sites": [["Mg", "1a", 0, 0, 0], ["Hf", "1d", 0.5, 0.5, 0.5], ["Pd", "4i", 0, 0.5, 0.2449], ["Zn", "1b", 0, 0, 0.5], ["Zn", "1c", 0.5, 0.5, 0]], "relaxed_in": "r²SCAN", "before_relaxation": {"source": "a calculated one from the Open Quantum Materials Database", "space_group": "P4/mmm", "cell": {"a": 4.577, "c": 6.041}, "sites": [["Mg", "1a", 0, 0, 0], ["Hf", "1d", 0.5, 0.5, 0.5], ["Pd", "4i", 0, 0.5, 0.2456], ["Zn", "1b", 0, 0, 0.5], ["Zn", "1c", 0.5, 0.5, 0]]}}, "notes_on_the_results": {"notes": ["The formation energy is relative to hcp Mg, hcp Hf, fcc Pd (ferromagnetic in r²SCAN, unlike the real metal; the moments lower that metal by about 10 meV per Pd atom) and hcp Zn.", "No lower state came from starting with parallel spins."]}, "run_times": {"relaxation_and_ground_state": ["The learned potential PET-MAD, first guess at the structure, which DFT may not use (8 atoms): 20 s on 4 vCPUs (Intel Xeon).", "r²SCAN single point, 5 runs (8 atoms): from 9 s (256 k-points, light settings) to 16 s (720 k-points) on 4 vCPUs (AMD EPYC), summing to 59 s.", "r²SCAN relaxation (8 atoms, 294 k-points, 5 steps): 15 s on 4 vCPUs (AMD EPYC).", "r²SCAN relaxation (8 atoms, 720 k-points, 5 steps): 14 s on 16 vCPUs (AMD EPYC).", "r²SCAN single point with band energies (8 atoms, 360 k-points, bands at 165 k-points): 17 s on 4 vCPUs (AMD EPYC).", "r²SCAN single point with density of states (8 atoms, 245 k-points, 1,960-point k-mesh for the density of states): 15 s on 4 vCPUs (AMD EPYC).", "r²SCAN+SOC single point with density of states (8 atoms, 245 k-points, 1,960-point k-mesh for the density of states): 25 s on 16 vCPUs (AMD EPYC).", "Together these used 19 vCPU-minutes."]}}